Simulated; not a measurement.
{"formula": "Sr2(NO3)(OH)3", "space_group": "P-62m", "property": "electronic permittivity and Born charges", "method": {"name": "HSE06 perturbation theory, with the ions held, on the structure from r²SCAN", "program": "dft", "known_error": "In our tests of HSE06 on 19 crystals without moments, the electronic permittivity was typically 2% from the measured one, and at worst 35% too low, but no tested crystal was molecular or hydrogen-bonded."}, "notes": ["The indices and the reflectance, at normal incidence, hold well below the gap and above the vibrations, and the polarisability is by Clausius and Mossotti's relation. A single permittivity is a mean over directions, and the single index and the reflectance follow from the mean electronic permittivity. The principal indices are listed lowest first, and the birefringence is their spread.", "Tensors have x along a and y in the plane of a and b, and a Born tensor is that of the atom at its site's listed position, with a row for each direction of the field. An element's sites are numbered in the structure's order.", "The structure's stability wasn't tested in HSE06.", "The remaining notes are on the crystal's structure and ground state.", "The gap in r²SCAN is typically 20 to 30% too narrow, by our tests."], "values": {"electronic_permittivity": 2.63, "refractive_index": 1.62, "principal_refractive_indices": [1.568, 1.647, 1.647], "birefringence": 0.079, "reflectance_below_the_gap": 0.056, "electronic_polarisability_Å3_per_formula_unit": 11.3, "electronic_permittivity_tensor": [[2.71, 0, 0], [0, 2.71, 0], [0, 0, 2.46]], "born_charges_e": [{"site": "Sr", "mean": 2.47, "tensor": [[2.47, 0.15, 0], [-0.15, 2.47, 0], [0, 0, 2.47]]}, {"site": "N", "mean": 2.0, "tensor": [[2.89, 0, 0], [0, 2.89, 0], [0, 0, 0.21]]}, {"site": "H", "mean": 0.27, "tensor": [[0.15, 0, 0], [0, 0.25, 0], [0, 0, 0.4]]}, {"site": "O1", "mean": -1.12, "tensor": [[-2.09, 0, 0], [0, -0.83, 0], [0, 0, -0.44]]}, {"site": "O2", "mean": -1.46, "tensor": [[-1.03, 0, 0], [0, -1.66, 0], [0, 0, -1.69]]}]}, "structure": {"cell": {"a": 6.596, "c": 3.555}, "sites": [["Sr", "2c", "1/3", "2/3", 0], ["N", "1a", 0, 0, 0], ["H", "3g", 0.3082, 0, 0.5], ["O", "3f", 0.8102, 0, 0], ["O", "3g", 0.4543, 0, 0.5]], "relaxed_in": "r²SCAN", "starting_structure": "a measured one from the Crystallography Open Database"}, "ground_state": {"method": "r²SCAN", "program": "dft", "energy_above_hull_meV_per_atom": 0, "magnetic_order": "none"}, "run_times": {"this_property": ["HSE06 single point (12 atoms, 36 k-points): 9 s on 16 vCPUs (AMD EPYC).", "HSE06 DFPT permittivity and Born charges with their ground state (12 atoms, 36 k-points, further k-points of its own for the field's response): 26 s on 16 vCPUs (AMD EPYC).", "Together these used 9.3 vCPU-minutes."]}}